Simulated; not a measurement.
{"formula": "MgGeO3", "space_group": "C2/c", "property": "point defect", "of": {"defect": "Ge on Mg's site", "site": ["Mg", "4e", 0, 0.0926, 0.25]}, "method": {"name": "r²SCAN supercell at one k-point, searched from several starting structures in PBEsol, relaxed in VASP, given its energies by single points in our DFT code, corrected for its size, and set against HSE06's band edges", "program": "VASP 6.6.1 for the supercells' structures, with our DFT code for their energies, our DFT code for the band edges and the permittivity, and pydefect 0.10.1 for the correction", "known_error": "This sort of defect wasn't checked systematically, but donors' levels deeper than 0.1 eV were 0.4 eV from measured ones on average, and anion vacancies' 0.6 eV; formation energies were 0.5 eV off for Schottky and Frenkel pairs, nearly all in halides, and a like calculation of neutral oxygen vacancies was 0.8 eV off. All those tests but the oxygen vacancies' had VASP's energies for the supercells, and not our DFT code's. The cells weren't relaxed again in our DFT code, which would usually change the energies only slightly. A capture's relaxation and emission peak are more sensitive to that."}, "notes": ["The remaining notes are on the crystal's structure and ground state.", "The gap in r²SCAN is typically 20 to 30% too narrow, by our tests."], "caution": "Some of these results are doubtful; see the notes after them.", "structure": {"cell": {"a": 9.604, "b": 8.931, "c": 5.163, "beta": 100.84}, "sites": [["Mg", "4e", 0, 0.0926, 0.25], ["Mg", "4e", 0, 0.7305, 0.25], ["Ge", "8f", 0.1997, 0.4052, 0.29], ["O", "8f", 0.116, 0.0904, 0.6309], ["O", "8f", 0.1172, 0.2566, 0.1182], ["O", "8f", 0.1389, 0.4302, 0.5981]], "relaxed_in": "r²SCAN", "starting_structure": "a measured one from the Crystallography Open Database"}, "values": {"host_band_gap_eV": 4.59, "stable_charges": [2, 0], "further_charges_may_be_stable": true, "transition_levels": [{"charges": "+2/0", "above_valence_band_eV": 3.33, "below_conduction_band_eV": 1.26}], "formation_energy_with_fermi_level_at_valence_band_top_eV": {"+2": -4.49, "+1": -0.97, "0": 2.18}, "formation_energy_with_fermi_level_in_mid_gap_eV": 0.1, "growth_for_these_energies": {"favours_the_defect": "most", "chemical_potentials_from_elements_at_0_K_eV": {"Ge": 0.0, "Mg": -3.58}, "in_equilibrium_with": ["elemental Ge", "solid GeO₂ from the Materials Project"]}, "opposite_growth": {"chemical_potentials_from_elements_at_0_K_eV": {"Ge": -3.34, "Mg": -5.12}, "in_equilibrium_with": ["O₂ gas at 1000 K and 1 bar", "solid Mg₂GeO₄ from the Materials Project"], "adds_to_formation_energy_eV": 1.8}, "capture_of_a_carrier": {"charge_before": 0, "captures": "hole", "zero_phonon_line_eV": 3.15, "relaxation_energy_eV": null, "mean_phonon_energy_meV": null, "huang_rhys_factor": null, "classical_barrier_to_nonradiative_capture_eV": null, "emission_peak_if_radiative_eV": null, "emission_width_at_300_K_eV": null}}, "ground_state": {"method": "r²SCAN", "program": "our DFT code", "energy_above_hull_meV_per_atom": 0, "magnetic_order": "none"}, "notes_on_the_results": {"notes": ["Charges from +2 to 0 were calculated, in a supercell of 80 atoms whose images lie 10.0 Å apart. There, at one mean-value k-point, away from Γ, VASP relaxed ten defect structures with PBEsol, and then, with r²SCAN, the best at each charge that the defect held. A relaxation stops, often at its first step in the second functional, once it is predicted to gain under 4 meV more in the first or 8 meV in the second, and that gain is counted. One that runs out of steps may have up to 50 meV left. The size correction (after Kumagai and Oba) uses a static permittivity of 7.5 to 9.0 by axis. Of two sites it is on the one that is lowest at a charge of +2, by 0.60 eV in PBEsol. Its other charges were started only there, and on another site its levels may differ.", "Aligned by the mean electrostatic potential, HSE06's valence-band top lies 0.84 eV below r²SCAN's, and its conduction-band bottom 0.30 eV above r²SCAN's, whose gap is 3.45 eV with the supercell's settings. Unless it is said below, a deep level stays put while those edges move, so its depth changes by that edge's shift.", "The formation energies and levels are from single points in our DFT code with r²SCAN, at the same k-point, on the structures that VASP relaxed: the perfect cell's and the defect's at charges of +2, +1 and 0. The elements' energies are our DFT code's too, as the chemical potentials are. The structures, the spins, the orbitals that decide which states count and the relaxation that follows a capture are VASP's. So are r²SCAN's own gap and band edges above, and the energy by which the perfect crystal traps a carrier, which therefore compares only roughly with the energies here.", "The level (+2/0) takes more than one electron at once (negative U), and there the charge +1 lies 0.18 eV higher.", "At a charge of +2, it has 6 O at 1.90 to 1.97 Å, where Mg had 6 O at 2.04 to 2.13 Å. At a charge of 0, it has 6 O at 2.06 to 2.41 Å, where Mg had 6 O at 2.04 to 2.13 Å.", "At a charge of 0 the defect can capture a hole from the valence-band top, which frees 3.15 eV. The energy that the atoms then give to phonons is too sensitive to the small forces that were left on the initial structure, so it isn't given, and nor is what follows from it. Any error in HSE06's gap passes into these energies. This capture is at the level (+1/0), 3.15 eV above the valence-band top and 1.44 eV below the conduction-band bottom. That isn't among the levels above, since the state at a charge of +1 misses being stable by 0.18 eV where it comes nearest. In that state, with one unpaired electron and 34% of the atoms' spin on one Ge, it has 6 O at 1.95 to 2.10 Å, where Mg had 6 O at 2.04 to 2.13 Å. The hole is taken from its band's edge, though by this method it first traps itself in this crystal, by 0.70 eV, which would lower the zero-phonon line by as much.", "No run was made at a negative charge, since the search stops where PBEsol shows no level of the defect's own for more electrons, so such a state isn't ruled out.", "O₂ is taken as no richer than at 1000 K and 1 bar, and all else is at 0 K. With the Fermi level less than 2.25 eV above the valence-band top its energy is below zero, so it would form until it had pushed the Fermi level back.", "Only the nearest neighbours are listed, so longer bonds may be left out. HSE06 often makes so wide a gap too narrow, by a few tenths of an eV or, in the widest, by over 2 eV, so levels may lie further from one edge or both than is given, and one just inside the true gap may be missed. The edges' error also passes into the formation energies of charged states, and of those with a shallow or localised carrier."]}, "run_times": {"this_property": ["Our DFT code, r²SCAN single point, 5 runs: from 9 s (20 atoms, 48 k-points) to 99 s (80 atoms, 1 k-point, spin-polarised, charged cell) on 4 vCPUs, summing to 4.2 min.", "Our DFT code, HSE06 single point with band energies (20 atoms, 30 k-points, bands at 1 k-point): 48 s on 16 vCPUs (AMD EPYC).", "Our DFT code, r²SCAN single point with band energies (20 atoms, 90 k-points, bands at 4 k-points): 15 s on 4 vCPUs (AMD EPYC).", "Our DFT code, r²SCAN DFPT Γ-point phonons, permittivity and Born charges with their ground state (20 atoms, 48 k-points, further k-points of its own for the field's response): 42 s on 16 vCPUs (AMD EPYC).", "pydefect, finite-size charge corrections, 9 runs: 2 to 4 s each on 4 vCPUs (Intel Xeon), summing to 24 s.", "Its runs, timed or not, include those on the perfect crystal, and any on an element, but not those behind its hull of competing phases."]}}